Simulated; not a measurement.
{"formula": "Ti2AuGa2", "space_group": "P4/mbm", "property": "plasma frequency and Fermi velocity", "method": {"name": "r²SCAN", "program": "The DFT code and BoltzTraP2 26.3.1", "known_error": "In our tests on 28 metals, its plasma frequencies missed the measured ones by 13% in the median and were mostly too high, most of all in the magnets Fe and FeSn, at 1.7 and 2.6 times the measured."}, "notes": ["BoltzTraP2 interpolated the bands from 138 irreducible k-points. The sums over the Fermi surface are at 300 K, without spin–orbit coupling. The plasma frequency is Drude's, unscreened. All electrons are taken to have one mean free path λ, which isn't calculated. Correlations that make electrons heavier are left out."], "structure": {"cell": {"a": 6.452, "c": 3.912}, "sites": [["Ti", "4g", 0.1627, 0.6627, 0], ["Au", "2b", 0, 0, 0.5], ["Ga", "4h", 0.3653, 0.8653, 0.5]], "relaxed_in": "r²SCAN", "starting_structure": "a calculated one from the Alexandria database"}, "values": {"plasma_frequency_eV": 2.27, "rms_fermi_velocity_1e5_m_per_s": 2.95, "resistivity_times_mean_free_path_1e-16_ohm_m2": 29.1, "lowest_plasma_frequency_eV": 1.72, "highest_plasma_frequency_eV": 3.1, "resistivity_times_mean_free_path_along_best_axis_1e-16_ohm_m2": 15.9, "resistivity_times_mean_free_path_along_worst_axis_1e-16_ohm_m2": 49.6}, "ground_state": {"method": "r²SCAN", "program": "dft", "energy_above_hull_meV_per_atom": 31, "magnetic_order": "none"}, "notes_on_the_results": {"notes": ["The plasma frequency is 1.72 eV in the ab plane and 3.10 along c, with a root mean square of 2.27. On their own k-mesh, these sums have 0.37 states per eV and atom at the Fermi level.", "The resistivity times λ is 49.6 × 10⁻¹⁶ Ω m² in the ab plane and 15.9 along c, with a harmonic mean of 29.1."]}, "run_times": {"this_property": ["r²SCAN single point with band energies (10 atoms, 252 k-points, bands at 58 k-points): 18 s on 4 vCPUs (AMD EPYC).", "r²SCAN single point with band energies, 2 runs (10 atoms, 252 k-points): 9 s (bands at 138 k-points) and 14 s (bands at 320 k-points) on 16 vCPUs (AMD EPYC).", "BoltzTraP2, band interpolation and Boltzmann transport, 2 runs (10 atoms, 8 bands): 4 s (58 irreducible k-points) and 4 s (138 irreducible k-points) on 4 vCPUs (AMD EPYC).", "Together these used 7.9 vCPU-minutes."]}}